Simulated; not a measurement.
{"formula": "C3H3F3NNaO3S", "space_group": "Pnma", "property": "surface energy and band edges", "of": {"face": "(1 1 0)", "termination": "O (out of ONS), with OHF at 0.87 Å, NS (out of ONS) at 1.15 Å, C at 1.41 Å, C2F at 1.80 Å, H2F at 2.12 Å, Na2O2 at 2.36 Å, H2F at 2.59 Å, C2F at 2.91 Å, C at 3.30 Å and ONS at 3.55 Å beneath it as cut"}, "method": {"name": "r²SCAN+rVV10 on a slab", "program": "dft"}, "notes": ["The cut isn't flat, but goes round some atoms.", "The cut breaks 3.9 Na–O (2.32 to 2.37 Å) and 2.0 Na–N (2.56 Å) bonds per nm², for the two new faces together.", "The slab is bare and stoichiometric. A learned potential (PET-OMat) chose its cut and starting positions, from which r²SCAN+rVV10 relaxed it, with its middle held.", "The remaining notes are on the crystal's structure and ground state.", "The gap in r²SCAN+rVV10 is typically 20 to 30% too narrow, by our tests."], "caution": "Some of these results are doubtful; see the notes after them.", "structure": {"cell": {"a": 19.853, "b": 7.503, "c": 4.81}, "sites": [["Na", "4a", 0, 0, 0], ["C", "4c", 0.1157, 0.25, 0.3592], ["C", "4c", 0.1674, 0.25, 0.5695], ["C", "4c", 0.3328, 0.25, 0.8653], ["O", "4c", 0.4606, 0.25, 0.7554], ["O", "8d", 0.0776, 0.5866, 0.6653], ["N", "4c", 0.0749, 0.25, 0.1881], ["H", "4c", 0.2166, 0.25, 0.4703], ["H", "8d", 0.1617, 0.1314, 0.6983], ["S", "4c", 0.4195, 0.25, 0.0056], ["F", "4c", 0.2873, 0.25, 0.0716], ["F", "8d", 0.1781, 0.6055, 0.2084]], "relaxed_in": "r²SCAN+rVV10", "starting_structure": "a measured one from the Crystallography Open Database", "slab": {"atoms": 180, "thickness_A": 21.1, "surface_cell": {"a": 4.81, "b": 21.22, "gamma": 90.0}}}, "values": {"surface_energy_J_per_m2": null, "ionisation_energy_eV": null, "electron_affinity_eV": null}, "ground_state": {"method": "r²SCAN+rVV10", "program": "dft", "energy_above_hull_meV_per_atom": 282, "magnetic_order": "none"}, "notes_on_the_results": {"notes": ["More than 3.5 Å below the face, neighbouring atoms move 0.5 Å against each other as the slab relaxes, so it may no longer be a piece of this crystal. So its figures are unreliable, and none is given as a value.", "The remaining notes are on the crystal's structure and ground state.", "Its volume ends 5% smaller than in the measured structure from which it began. The calculation leaves out thermal and zero-point expansion."], "on_the_method": {"known_error": "None applies, since it gives no value."}}, "run_times": {"this_property": ["The learned potential PET-OMat, first guess at the structure, which DFT may not use (60 atoms): 16 s on 4 vCPUs (AMD EPYC).", "The learned potential PET-OMat, screening and relaxations of candidate slabs, 3 runs: from 11 min (at most 128 atoms, 4 faces) to 28 min (at most 200 atoms, 9 faces) on 16 vCPUs (AMD EPYC), summing to 51 min.", "r²SCAN+rVV10 relaxation in a fixed cell, 4 runs (cell with vacuum): from 99 s (120 atoms, 12 k-points, 4 steps) to 4.3 min (180 atoms, 4 k-points, 15 steps) on 16 vCPUs (Intel Xeon), summing to 12 min.", "r²SCAN+rVV10 single point, 7 runs: from 15 s (60 atoms, 20 k-points) to 83 s (180 atoms, 5 k-points, cell with vacuum) on 16 vCPUs (Intel Xeon), summing to 4.6 min.", "r²SCAN+rVV10 single point with band energies, 4 runs: from 14 s (60 atoms, 12 k-points, bands at 1 k-point) to 3.6 min (180 atoms, 5 k-points, bands at 13 k-points, cell with vacuum) on 16 vCPUs (Intel Xeon), summing to 7.2 min.", "HSE06 single point with band energies (60 atoms, 12 k-points, bands at 4 k-points): 31 s on 32 vCPUs (Intel Xeon).", "HSE06 single point (60 atoms, 6 k-points, cell with vacuum): 1.7 min on 16 vCPUs (Intel Xeon).", "Together these used 21 vCPU-hours.", "These runs were for 2 cuts of its faces together."]}}